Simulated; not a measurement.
{"material": "amorphous Si₁O₁.₄₅N₀.₃₆ on monolayer WSe₂", "family": "amorphous insulators on monolayer channels", "design": {"channel": "WSe2", "host": "Si", "guest": null, "share": 0.5, "nitrogen": 0.2}, "what": "one periodic stack of amorphous Si₁O₁.₄₅N₀.₃₆ and monolayer WSe₂, with two interfaces", "formula": "W12H8N18O77Se24Si50", "method": "A stack is periodic, with one perfect trigonal prismatic sheet of 12 formula units between the two faces of a film of the insulator. The film was melted and quenched alone by the learned potential PET-MAD, with every mass set to 25 u, and four hydrogens on each face, which extra anions balance (two H₂O in an oxide). Restraints kept it within 21 Å, the anions apart, and each hydrogen on an anion near its face. That potential, with D3's dispersion, laid the sheet on the film and set the stack's height. Then r²SCAN+rVV10 relaxed its atoms for up to about eight steps at Γ, and r²SCAN at one other k-point lined up the sheet and the film's middle by the potentials at their atoms. The insulator's edges are medians over 6 cells of the glass alone, which PET-MAD quenched and r²SCAN relaxed. They are from PBE0 with 1/ε∞ of exact exchange, in one snapshot of PET-MAD's zero-point and 300 K vibrations. The sheet is cut from the 2H crystal, as r²SCAN+rVV10 relaxes that. Its edges are the free sheet's in HSE06, each moved as spin–orbit coupling moves r²SCAN's. The code is our DFT code, but for the crystal, the spin–orbit shifts and the glass's ε∞, which are VASP's.", "check_against_measurements": {"summary": "This method failed its check, against 20 barriers for holes by photoemission on MoS₂ and WS₂ of one or more layers. A change of insulator was 1.31 eV off (root mean square), where 0.5 was allowed and predicting no change gives 1.28. The values were 1.0 eV off, and the worst, one each of TiO₂ and ZnO, 2.5 eV. Three changes of channel on silica were 0.95 eV off, against 0.57. Six conduction edges by internal photoemission were from 0.4 eV too low to 1.4 eV too high. These figures are from before hydrogen was tethered to the anions in the melt. The channel's gap, which the barrier for electrons subtracts, is unchecked, as are the density, the permittivity and the bonds.", "properties": {}}, "caveats": ["The barriers rest on the dipoles of the film's faces, which the potential and the assumed amount of hydrogen set, and the standard errors leave that out. The potential feels no long-range field, and nothing keeps a film unpolarised. So a stack's barriers are for the film's middle, between faces whose own can differ by 2 eV. An insulator that is grown on a sheet may meet it quite differently, and its screening of the sheet's gap isn't included.", "A stack has a gap if r²SCAN gives it over 0.3 eV at its one k-point. The others are averaged in, and the mean is unsound if they are the majority.", "By our own rule, a cell is partly crystallised if its cations' strongest Bragg peak is over half a perfect crystal's. Glassy ones have 0.15 to 0.4 of it, and some lie between.", "The hybrid's gaps of these glasses can miss those of real films by about 2 eV either way. Silica's is 9.9 eV against a measured 8.9 (Afanas'ev and Stesmans, 2000).", "The quick quench leaves defects in some films, such as molecules of water, or silicon with under four anions."], "against_photoemission": "This very pair wasn't compared. In the check's SiO₂ on multilayer WSe₂, the insulator's conduction edge over the channel's valence edge is 0.41 eV below one group's measured value. Nitrogen moves the valence edge, and this design may miss by another amount.", "this_stack": {"electron_barrier_ev": 2.782, "hole_barrier_ev": 2.854, "r2scan_gap_at_one_k_point_ev": 1.862}, "mean_of_all_stacks": {"electron_barrier_ev": 2.027, "hole_barrier_ev": 3.606, "percent_with_a_gap": 75.0}, "partly_crystallised": false, "strongest_bragg_peak_of_the_cations": 0.217, "closest_pair_across_without_hydrogen": {"atoms": "Se–Si", "angstrom": 2.46}, "hydrogens_on_no_anion": 0, "oxygens_with_two_or_more_hydrogens": 0, "silicons_with_under_four_anions": 4, "quench_ps": 13.8, "structure_from_learned_potential": {"lattice_angstrom": [[11.424, 0.0, 0.0], [-5.712, 9.894, 0.0], [0.0, 0.0, 29.249]], "sites_fractional": [["W", 0.1617, 0.6527, 0.067], ["Se", 0.8293, 0.32, 0.0101], ["Se", 0.8295, 0.3198, 0.1243], ["W", 0.3284, 0.9852, 0.0679], ["Se", 0.9949, 0.6538, 0.0105], ["Se", 0.9955, 0.6522, 0.1242], ["W", 0.1621, 0.1535, 0.0673], ["Se", 0.8273, 0.8174, 0.0117], ["Se", 0.8282, 0.8194, 0.1249], ["W", 0.3282, 0.4864, 0.0669], ["Se", 0.9943, 0.1517, 0.0109], ["Se", 0.9953, 0.1531, 0.1243], ["W", 0.4936, 0.8185, 0.0671], ["Se", 0.1616, 0.4862, 0.0101], ["Se", 0.1621, 0.4866, 0.124], ["W", 0.4963, 0.3233, 0.067], ["Se", 0.162, 0.9858, 0.0111], ["Se", 0.1625, 0.9875, 0.1244], ["W", 0.6614, 0.6523, 0.068], ["Se", 0.3282, 0.3193, 0.0099], ["Se", 0.3282, 0.3212, 0.1236], ["W", 0.8283, 0.9852, 0.0676], ["Se", 0.4961, 0.6529, 0.0105], ["Se", 0.4936, 0.6525, 0.1242], ["W", 0.6651, 0.1533, 0.0671], ["Se", 0.328, 0.8206, 0.0104], ["Se", 0.327, 0.8174, 0.124], ["W", 0.8287, 0.4859, 0.0672], ["Se", 0.4956, 0.153, 0.0107], ["Se", 0.5009, 0.1583, 0.1223], ["W", 0.9948, 0.8193, 0.0679], ["Se", 0.663, 0.4878, 0.0102], ["Se", 0.6628, 0.4868, 0.1242], ["W", 0.9951, 0.3198, 0.0673], ["Se", 0.6619, 0.9851, 0.0102], ["Se", 0.6609, 0.9835, 0.1232], ["Si", 0.4608, 0.1832, 0.5378], ["O", 0.2707, 0.3834, 0.4833], ["Si", 0.5241, 0.1591, 0.2089], ["O", 0.0525, 0.1286, 0.4819], ["O", 0.6631, 0.2071, 0.722], ["Si", 0.7247, 0.7572, 0.748], ["O", 0.7521, 0.1009, 0.7872], ["O", 0.0286, 0.8141, 0.316], ["O", 0.0791, 0.8146, 0.2313], ["O", 0.4173, 0.3682, 0.7858], ["O", 0.4292, 0.4862, 0.7064], ["Si", 0.3771, 0.6635, 0.3835], ["N", 0.5888, 0.6338, 0.3072], ["Si", 0.1265, 0.2749, 0.5068], ["O", 0.8616, 0.5014, 0.3852], ["N", 0.4968, 0.8708, 0.8382], ["O", 0.2051, 0.5585, 0.599], ["Si", 0.5527, 0.2426, 0.7384], ["O", 0.2015, 0.4491, 0.6765], ["Si", 0.4548, 0.3539, 0.247], ["Si", 0.4791, 0.8348, 0.622], ["O", 0.3816, 0.5093, 0.5636], ["O", 0.2721, 0.8852, 0.3561], ["O", 0.9062, 0.4418, 0.5568], ["Si", 0.1136, 0.7712, 0.3502], ["Si", 0.322, 0.3493, 0.5761], ["O", 0.8798, 0.9206, 0.6578], ["Si", 0.1144, 0.0839, 0.4392], ["O", 0.1104, 0.1882, 0.9054], ["N", 0.0292, 0.5644, 0.4673], ["Si", 0.9412, 0.605, 0.4276], ["O", 0.3983, 0.2816, 0.4441], ["Si", 0.3148, 0.9612, 0.6027], ["O", 0.6415, 0.2455, 0.2472], ["O", 0.4295, 0.2295, 0.2114], ["O", 0.1155, 0.6405, 0.3282], ["O", 0.6108, 0.2403, 0.5621], ["N", 0.4129, 0.3058, 0.5387], ["O", 0.5871, 0.4509, 0.8518], ["Si", 0.517, 0.4675, 0.7453], ["O", 0.3953, 0.1393, 0.7216], ["O", 0.291, 0.0585, 0.6391], ["Si", 0.5129, 0.7215, 0.2913], ["N", 0.6306, 0.6072, 0.7749], ["O", 0.7107, 0.4755, 0.5247], ["Si", 0.3188, 0.6089, 0.5594], ["O", 0.5511, 0.5194, 0.4757], ["N", 0.4945, 0.953, 0.7459], ["Si", 0.2225, 0.585, 0.6532], ["O", 0.61, 0.4778, 0.3727], ["O", 0.1909, 0.0123, 0.4645], ["O", 0.3728, 0.1919, 0.8546], ["N", 0.5613, 0.8138, 0.2469], ["O", 0.797, 0.3143, 0.4916], ["Si", 0.3633, 0.8186, 0.716], ["O", 0.7349, 0.8695, 0.7833], ["O", 0.0361, 0.344, 0.5051], ["O", 0.914, 0.9147, 0.9176], ["Si", 0.9561, 0.4241, 0.5037], ["Si", 0.5, 0.7578, 0.8745], ["O", 0.2071, 0.2523, 0.7147], ["O", 0.8201, 0.6211, 0.4515], ["Si", 0.296, 0.982, 0.4932], ["O", 0.7571, 0.7195, 0.8568], ["Si", 0.9822, 0.8426, 0.2663], ["O", 0.4924, 0.6234, 0.3925], ["N", 0.3738, 0.7334, 0.6676], ["O", 0.2328, 0.6784, 0.2469], ["O", 0.0347, 0.9957, 0.3926], ["N", 0.2801, 0.6713, 0.4193], ["Si", 0.2317, 0.3508, 0.3009], ["O", 0.0497, 0.7403, 0.4011], ["Si", 0.9571, 0.8678, 0.6893], ["Si", 0.6966, 0.6042, 0.2727], ["Si", 0.3632, 0.0464, 0.352], ["Si", 0.1261, 0.7558, 0.6594], ["Si", 0.0219, 0.0386, 0.8837], ["O", 0.326, 0.3347, 0.6316], ["N", 0.2911, 0.9301, 0.8176], ["O", 0.114, 0.0032, 0.7073], ["Si", 0.2539, 0.0531, 0.8309], ["Si", 0.7301, 0.9069, 0.6709], ["O", 0.4328, 0.7597, 0.5731], ["O", 0.464, 0.1268, 0.3942], ["Si", 0.8422, 0.0279, 0.7936], ["O", 0.0982, 0.6061, 0.67], ["Si", 0.292, 0.3787, 0.6806], ["O", 0.4939, 0.3129, 0.2955], ["O", 0.2524, 0.827, 0.484], ["O", 0.4538, 0.9639, 0.619], ["Si", 0.748, 0.3604, 0.5383], ["N", 0.3796, 0.6926, 0.3254], ["O", 0.8823, 0.7988, 0.7367], ["O", 0.6426, 0.3595, 0.4429], ["N", 0.3224, 0.0267, 0.5515], ["Si", 0.7346, 0.4588, 0.3526], ["O", 0.6893, 0.3043, 0.3381], ["Si", 0.4975, 0.2199, 0.4388], ["Si", 0.5088, 0.5273, 0.3541], ["O", 0.3742, 0.7042, 0.91], ["O", 0.6589, 0.76, 0.6999], ["Si", 0.618, 0.6003, 0.8341], ["Si", 0.409, 0.3792, 0.4856], ["O", 0.3047, 0.7356, 0.7655], ["Si", 0.1419, 0.1313, 0.3594], ["O", 0.5926, 0.4969, 0.2339], ["Si", 0.5793, 0.2337, 0.2986], ["O", 0.1789, 0.4593, 0.2933], ["O", 0.4972, 0.6261, 0.8514], ["N", 0.4607, 0.1167, 0.4843], ["O", 0.471, 0.0778, 0.31], ["O", 0.1891, 0.2207, 0.4068], ["O", 0.8235, 0.7356, 0.2514], ["Si", 0.4001, 0.8775, 0.7952], ["O", 0.9928, 0.7686, 0.6625], ["Si", 0.4842, 0.3141, 0.824], ["O", 0.6488, 0.8429, 0.8999], ["O", 0.9915, 0.986, 0.2607], ["Si", 0.5993, 0.9581, 0.2247], ["O", 0.5549, 0.2454, 0.7945], ["O", 0.768, 0.541, 0.3045], ["N", 0.2442, 0.8637, 0.6989], ["Si", 0.1235, 0.1231, 0.7459], ["O", 0.2543, 0.6109, 0.5113], ["Si", 0.2757, 0.0228, 0.6927], ["Si", 0.6675, 0.0697, 0.7364], ["O", 0.759, 0.0686, 0.2264], ["O", 0.9784, 0.0944, 0.7614], ["O", 0.2031, 0.1044, 0.7871], ["O", 0.3214, 0.3651, 0.2531], ["Si", 0.2084, 0.6717, 0.4686], ["O", 0.3551, 0.4198, 0.3401], ["Si", 0.6819, 0.4987, 0.4722], ["N", 0.7509, 0.036, 0.6993], ["O", 0.6341, 0.8724, 0.626], ["O", 0.164, 0.2629, 0.5599], ["O", 0.5894, 0.3917, 0.7211], ["N", 0.8891, 0.0102, 0.8479], ["Si", 0.7903, 0.8631, 0.88], ["N", 0.1093, 0.1972, 0.314], ["O", 0.189, 0.8072, 0.6084], ["N", 0.4913, 0.0034, 0.2075], ["Si", 0.2184, 0.6156, 0.2974], ["O", 0.2626, 0.1015, 0.3429], ["O", 0.1278, 0.9932, 0.8662], ["H", 0.1923, 0.7345, 0.2416], ["H", 0.0439, 0.0733, 0.2804], ["H", 0.056, 0.8053, 0.1994], ["H", 0.8189, 0.0391, 0.2388], ["H", 0.2145, 0.8442, 0.8319], ["H", 0.061, 0.2254, 0.9202], ["H", 0.351, 0.6226, 0.9265], ["H", 0.5857, 0.9602, 0.8389]]}, "structure_after_r2scan": {"lattice_angstrom": [[11.424, 0.0, 0.0], [-5.712, 9.894, 0.0], [0.0, 0.0, 29.249]], "sites_fractional": [["W", 0.2324, 0.6821, 0.0699], ["Se", 0.8997, 0.3489, 0.0138], ["Se", 0.9015, 0.3507, 0.1285], ["W", 0.3978, 0.0135, 0.0716], ["Se", 0.0648, 0.6832, 0.0136], ["Se", 0.0668, 0.681, 0.128], ["W", 0.2335, 0.183, 0.0714], ["Se", 0.9006, 0.849, 0.015], ["Se", 0.8993, 0.8489, 0.1291], ["W", 0.3989, 0.5171, 0.07], ["Se", 0.0658, 0.1812, 0.0146], ["Se", 0.0666, 0.1831, 0.1287], ["W", 0.5647, 0.8492, 0.0704], ["Se", 0.2311, 0.5147, 0.0131], ["Se", 0.2333, 0.5171, 0.1277], ["W", 0.567, 0.3551, 0.0708], ["Se", 0.2329, 0.0156, 0.0144], ["Se", 0.2326, 0.0158, 0.1288], ["W", 0.7334, 0.683, 0.0714], ["Se", 0.3987, 0.3494, 0.0133], ["Se", 0.399, 0.3539, 0.1273], ["W", 0.8995, 0.0149, 0.0716], ["Se", 0.5675, 0.6837, 0.0134], ["Se", 0.565, 0.6827, 0.1278], ["W", 0.7365, 0.1829, 0.0714], ["Se", 0.3991, 0.8508, 0.0131], ["Se", 0.3961, 0.8447, 0.1275], ["W", 0.8987, 0.5155, 0.0709], ["Se", 0.5669, 0.1835, 0.0153], ["Se", 0.5701, 0.189, 0.126], ["W", 0.0664, 0.8491, 0.0717], ["Se", 0.7335, 0.5181, 0.0134], ["Se", 0.7344, 0.518, 0.1286], ["W", 0.0662, 0.3493, 0.0711], ["Se", 0.7343, 0.0162, 0.0138], ["Se", 0.7314, 0.0129, 0.1279], ["Si", 0.4502, 0.1794, 0.5376], ["O", 0.2604, 0.3801, 0.4826], ["Si", 0.5423, 0.1651, 0.2096], ["O", 0.044, 0.1262, 0.4792], ["O", 0.6329, 0.1909, 0.7208], ["Si", 0.6997, 0.7417, 0.7469], ["O", 0.7205, 0.0848, 0.7864], ["O", 0.0156, 0.8058, 0.3164], ["O", 0.0811, 0.8447, 0.2322], ["O", 0.3895, 0.3533, 0.7851], ["O", 0.4005, 0.4753, 0.7069], ["Si", 0.3645, 0.6566, 0.3824], ["N", 0.5795, 0.6269, 0.3072], ["Si", 0.1156, 0.2706, 0.5055], ["O", 0.8527, 0.4992, 0.3856], ["N", 0.4638, 0.8609, 0.8378], ["O", 0.1836, 0.5468, 0.5964], ["Si", 0.5257, 0.2301, 0.7379], ["O", 0.1747, 0.4353, 0.6742], ["Si", 0.4519, 0.3473, 0.2457], ["Si", 0.4556, 0.824, 0.6219], ["O", 0.3672, 0.504, 0.5637], ["O", 0.2619, 0.8802, 0.3542], ["O", 0.8959, 0.4375, 0.556], ["Si", 0.1037, 0.7645, 0.3496], ["Si", 0.3083, 0.3436, 0.5757], ["O", 0.8571, 0.9116, 0.6579], ["Si", 0.108, 0.0817, 0.4374], ["O", 0.0796, 0.18, 0.9012], ["N", 0.019, 0.561, 0.4669], ["Si", 0.9316, 0.6027, 0.4276], ["O", 0.3883, 0.2789, 0.4446], ["Si", 0.2957, 0.9544, 0.6026], ["O", 0.6505, 0.25, 0.2502], ["O", 0.4384, 0.2255, 0.211], ["O", 0.1058, 0.6336, 0.3276], ["O", 0.6005, 0.2363, 0.5615], ["N", 0.4017, 0.3023, 0.5386], ["O", 0.5558, 0.4381, 0.8518], ["Si", 0.4889, 0.4534, 0.7447], ["O", 0.3667, 0.1245, 0.723], ["O", 0.2689, 0.049, 0.6393], ["Si", 0.5035, 0.7135, 0.2907], ["N", 0.6049, 0.5923, 0.7742], ["O", 0.6993, 0.4707, 0.5241], ["Si", 0.3017, 0.6011, 0.5582], ["O", 0.541, 0.517, 0.4755], ["N", 0.4657, 0.9345, 0.7451], ["Si", 0.1967, 0.5714, 0.6507], ["O", 0.5986, 0.472, 0.3729], ["O", 0.1817, 0.0081, 0.4632], ["O", 0.3477, 0.1739, 0.8529], ["N", 0.549, 0.7987, 0.2447], ["O", 0.7863, 0.3116, 0.4905], ["Si", 0.3341, 0.8021, 0.715], ["O", 0.7068, 0.8542, 0.7814], ["O", 0.0239, 0.3384, 0.5038], ["O", 0.883, 0.9063, 0.9166], ["Si", 0.9454, 0.42, 0.503], ["Si", 0.4708, 0.7472, 0.8731], ["O", 0.1813, 0.2387, 0.713], ["O", 0.81, 0.6183, 0.4513], ["Si", 0.2861, 0.9781, 0.4928], ["O", 0.7281, 0.7064, 0.8567], ["Si", 0.9717, 0.8472, 0.2685], ["O", 0.4768, 0.6133, 0.3918], ["N", 0.3475, 0.7194, 0.6664], ["O", 0.2212, 0.6816, 0.2459], ["O", 0.026, 0.9935, 0.3911], ["N", 0.2695, 0.6699, 0.418], ["Si", 0.2243, 0.346, 0.2972], ["O", 0.0418, 0.7369, 0.4009], ["Si", 0.9325, 0.8549, 0.6886], ["Si", 0.6898, 0.5998, 0.2729], ["Si", 0.3522, 0.0416, 0.35], ["Si", 0.1017, 0.7447, 0.6568], ["Si", 0.9917, 0.0271, 0.8819], ["O", 0.3079, 0.3265, 0.6312], ["N", 0.2523, 0.9137, 0.8118], ["O", 0.0885, 0.9893, 0.7074], ["Si", 0.2224, 0.0383, 0.8303], ["Si", 0.7051, 0.8926, 0.6704], ["O", 0.4102, 0.753, 0.5724], ["O", 0.4467, 0.1226, 0.3934], ["Si", 0.813, 0.0135, 0.7911], ["O", 0.0726, 0.5941, 0.6663], ["Si", 0.2668, 0.367, 0.6796], ["O", 0.4889, 0.3085, 0.2951], ["O", 0.2426, 0.8229, 0.4838], ["O", 0.4323, 0.9545, 0.6205], ["Si", 0.7376, 0.3565, 0.5377], ["N", 0.37, 0.6881, 0.3244], ["O", 0.8581, 0.7843, 0.736], ["O", 0.6314, 0.3557, 0.4424], ["N", 0.3112, 0.0226, 0.5512], ["Si", 0.7244, 0.4543, 0.3534], ["O", 0.6789, 0.2987, 0.3409], ["Si", 0.486, 0.2162, 0.4383], ["Si", 0.4966, 0.5193, 0.3533], ["O", 0.3471, 0.6897, 0.9094], ["O", 0.6355, 0.7444, 0.6984], ["Si", 0.5894, 0.588, 0.8334], ["Si", 0.3993, 0.377, 0.4857], ["O", 0.2714, 0.72, 0.7643], ["Si", 0.1337, 0.1275, 0.3575], ["O", 0.5881, 0.4933, 0.2336], ["Si", 0.5753, 0.2305, 0.2996], ["O", 0.1786, 0.4601, 0.2879], ["O", 0.4691, 0.6167, 0.849], ["N", 0.4497, 0.1133, 0.4839], ["O", 0.4645, 0.0739, 0.3095], ["O", 0.1862, 0.2173, 0.4046], ["O", 0.817, 0.7331, 0.2523], ["Si", 0.3665, 0.8622, 0.7942], ["O", 0.9686, 0.7581, 0.6604], ["Si", 0.4575, 0.3007, 0.8234], ["O", 0.6201, 0.8335, 0.8976], ["O", 0.9692, 0.9852, 0.2679], ["Si", 0.6068, 0.9546, 0.2298], ["O", 0.534, 0.2384, 0.7938], ["O", 0.759, 0.5349, 0.3049], ["N", 0.2171, 0.8496, 0.6976], ["Si", 0.0957, 0.1112, 0.7448], ["O", 0.2424, 0.6035, 0.5092], ["Si", 0.2504, 0.0094, 0.6928], ["Si", 0.637, 0.0537, 0.7355], ["O", 0.7662, 0.0545, 0.2375], ["O", 0.9485, 0.0809, 0.7583], ["O", 0.1699, 0.0944, 0.788], ["O", 0.3142, 0.3522, 0.2505], ["Si", 0.198, 0.6681, 0.4675], ["O", 0.3446, 0.4127, 0.3374], ["Si", 0.6712, 0.4953, 0.4717], ["N", 0.7212, 0.0189, 0.6993], ["O", 0.6098, 0.8587, 0.6255], ["O", 0.151, 0.2565, 0.5586], ["O", 0.5588, 0.3769, 0.7192], ["N", 0.8603, 0.9963, 0.8453], ["Si", 0.761, 0.8517, 0.8785], ["N", 0.0979, 0.1949, 0.3128], ["O", 0.1679, 0.8005, 0.6065], ["N", 0.5131, 0.0106, 0.2076], ["Si", 0.21, 0.6138, 0.2953], ["O", 0.2497, 0.0938, 0.3385], ["O", 0.0986, 0.9807, 0.8665], ["H", 0.1836, 0.7405, 0.2417], ["H", 0.0319, 0.0887, 0.2846], ["H", 0.1013, 0.9008, 0.2055], ["H", 0.823, 0.0183, 0.249], ["H", 0.1593, 0.8333, 0.8047], ["H", 0.0304, 0.2256, 0.9082], ["H", 0.3148, 0.5998, 0.9209], ["H", 0.5583, 0.9423, 0.8334]]}, "definitions": "The barrier for holes is the channel's valence edge less the insulator's, and that for electrons is the insulator's conduction edge less the channel's. By our own rule, the glass's valence edge passes over one filled level for every 20 anions, which in oxides usually puts it 0.2 to 0.7 eV under the highest, and with nitrogen can put it further. Its conduction edge passes over up to as many empty levels that are spread over fewer than ten atoms.", "run_times": ["r²SCAN and HSE06 on the channel in our DFT code, 2 runs (3 to 12 atoms): 24 to 45 s each on 16 vCPUs (AMD EPYC, Intel Xeon).", "melt, quench and vibrations of the glass with PET-MAD, 6 runs (121 atoms): 1,526 to 1,768 s each on 4 vCPUs (Intel Xeon).", "r²SCAN relaxation of the glass in our DFT code, 6 runs (121 atoms): 119 to 493 s each on 16 vCPUs (AMD EPYC, Intel Xeon).", "levels of the glass in our DFT code, once with HSE06 and twice with dielectric-dependent PBE0, 6 runs (121 atoms): 172 to 542 s each on 16 vCPUs (AMD EPYC, Intel Xeon).", "melt and quench of the film with PET-MAD, 16 runs (153 atoms): 1,335 to 2,993 s each on 4 vCPUs (AMD EPYC, Intel Xeon).", "relaxation of the sheet on the film with PET-MAD and D3, 16 runs (189 atoms): 629 to 1,672 s each on 4 vCPUs (AMD EPYC).", "r²SCAN+rVV10 relaxation of the stack in our DFT code, 16 runs (189 atoms): 89 to 217 s each on 16 vCPUs (AMD EPYC, Intel Xeon)."]}